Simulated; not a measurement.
{"formula": "FePd2", "space_group": "I4/mmm", "property": "magnetocrystalline anisotropy and orbital moments", "method": {"name": "r²SCAN with spin–orbit coupling, in the projected form, by second variation, summed by tetrahedra", "program": "dft", "known_error": "On 20 ferromagnetic metals in our tests, given their measured structures and orders, it had the measured easy direction for 16 and the anisotropy constant within a factor of two for 10, but another order can reverse its sign. r²SCAN has no unique form for spins that can tilt. On 60 random magnets with small cells, in the DFT code but with smearing, older PAW data and coarser k-meshes, the spin–orbit part in its multicollinear form, which we trust less, differed from the projected form's by a median of 21%, and had the other sign for 6. In the projected form, second variation came within 10% of self-consistent runs for 56 of the 58 of those that had both."}, "notes": ["The anisotropy is for 0 K, and includes the dipolar energy. We haven't tested the orbital moments against measurements.", "The remaining notes are on the crystal's structure and ground state.", "r²SCAN can give a metal moments that are too large, or that the real one lacks, and can choose the wrong order."], "structure": {"cell": {"a": 2.745, "c": 11.269}, "sites": [["Fe", "2a", 0, 0, 0], ["Pd", "4e", 0, 0, 0.3418]], "relaxed_in": "r²SCAN", "starting_structure": "a calculated one from the Alexandria database"}, "values": {"anisotropy_constant_MJ_per_m3": -0.58, "anisotropy_energy_meV_per_magnetic_atom": -0.15, "easy_plane_at_right_angles_to": "c", "direction_is_clear_of_the_k_point_error": true, "field_that_turns_it_out_of_the_plane_T": 1.4, "spin_magnetisation_T": 1.06, "orbital_moments_μB": {"spins along c": {"Fe": 0.057, "Pd": 0.029}, "spins along a": {"Fe": 0.052, "Pd": 0.033}}}, "ground_state": {"method": "r²SCAN", "program": "dft", "energy_above_hull_meV_per_atom": 0, "magnetic_order": "ferromagnetic"}, "notes_on_the_results": {"notes": ["Spin–orbit coupling is added to the collinear state by second variation. In r²SCAN the spin moments within atomic spheres are Fe 3.35, Pd 0.33 μB. The magnetic atoms are taken to be those of Fe.", "The spins lie in the plane at right angles to c. Along c they cost 0.153 meV per magnetic atom more, so K = −0.58 MJ/m³, to within about 0.02 from the k-points and how they are summed.", "In meV per magnetic atom, the energy along a less that along c is made of −0.073 from spin–orbit coupling in second variation with smearing, +0.003 from removing the smearing and −0.083 from the dipolar fields between the atoms (without a sample's shape). Half the change in each element's spin–orbit energy is Fe −0.016, Pd −0.057. That splits what two elements cause together equally between them, and would add up to the first part if second order were exact.", "Orbital moments are means over a site's atoms, projected on orthogonalised (Löwdin) atomic orbitals, in second variation, and positive where parallel to the atom's spin.", "As a magnet it has no easy axis, and so no magnetic hardness.", "The dipolar part is summed over the spin density of the run without spin–orbit coupling. It leaves out each atom's field on itself, taking an atom to be all the points that lie nearest to it. With touching spheres as the atoms, it would be −0.082 meV per magnetic atom, in place of −0.083.", "In its projected form, r²SCAN sees the spin density only along the direction that is being tested, so a tilt of the spins away from that direction has no exchange field.", "The finest k-mesh has 30,375 points. The directions' energies are summed on it by tetrahedra, which have no smearing but converge more slowly with the k-mesh. The density, the spin and orbital moments and the elements' shares have a Gaussian smearing of 0.1 eV. The PAW data and the cutoff, of 561 eV, are the defaults of the DFT code."]}, "run_times": {"this_property": ["r²SCAN single point (3 atoms, 1,125 k-points, spin-polarised): 17 s on 4 vCPUs (Intel Xeon).", "NumPy and SciPy, dipolar sum over the spin density: 2 s on 4 vCPUs (Intel Xeon).", "r²SCAN single point with force-theorem magnetic anisotropy, continued from the converged state, 2 runs (3 atoms, 1,125 k-points, spin-polarised): 2.6 min (9,000-point k-mesh for the non-self-consistent bands) and 7.4 min (30,375-point k-mesh for the non-self-consistent bands) on 4 vCPUs (Intel Xeon).", "Together these used 42 vCPU-minutes."]}}